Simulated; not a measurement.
{"property": "hyperfine couplings of a paramagnetic defect, as ESR and ENDOR would see them", "host": "α-quartz SiO₂", "formula": "SiO2", "defect": "Mg on a site of Si next to S on a site of O", "symbol": "Mg_Si–S_O", "charge": -1, "spin_S": "1/2", "method": "Every coupling is calculated by DFT, and not measured, in the plane-wave PAW program VASP 6.6.1 (a patched build), with the tensors as in Szász, Hornos, Marsman and Gali (Phys. Rev. B 88, 075202). Each is under its method's name: the screened hybrid HSE06; DD-PBE0, an unscreened hybrid with a share of 1/ε∞ = 0.417 of exact exchange (with ε∞ from r²SCAN in our DFT code); the meta-GGA r²SCAN; or the GGA PBEsol. With less exact exchange a trapped carrier tends to spread further. The cell has 144 sites, on r²SCAN's lattice from our DFT code, with the Γ point alone, a cutoff of 405 eV and the PAW files Mg_pv, O, S_GW and Si_GW. The starting structure and the spin came from an earlier search over sites, shapes and spins, in r²SCAN and HSE06 in our DFT code. HSE06 relaxed it at that spin, aiming at forces under 0.05 eV/Å. Each method was then made self-consistent at that one structure and spin, from HSE06's orbitals. The contact term includes VASP's perturbative term for the core's polarisation at O, which VASP finds with a GGA's potential in every method. It leaves out the frozen core's polarisation at Mg, S and Si. The calculation is scalar-relativistic, with no spin–orbit coupling, and so has no g shift and no orbital term. It has no vibrations either. Nuclear spins, moments and abundances are from EasySpin's table, after Stone (IAEA INDC(NDS)-0658 and 0650).", "lab_check": "For nuclei other than transition-metal guests' own, the method passed its check against 73 measured couplings of 45 centres: HSE06's median error in a coupling's size was 7%, with 65 within 30%. DD-PBE0's was 7%, r²SCAN's 10% and PBEsol's 19%. HSE06's median error in 16 measured quadrupole couplings' sizes was 8%, and 58 of 71 centres had the point group of their source's model. Signs weren't checked, and many of the measured values were read from abstracts or from others' tables. Another 8 measured centres have no finished calculation.", "known_error": "In tests in HSE06 on a few centres, the largest coupling of the atom with the most spin changed by up to 7% in a cell twice as large (5 centres, in SiC, AlN, Si₃N₄ and HfO₂), by up to 3% with a higher cutoff and finer grids (9 centres), and by under 1% when relaxed further (10). In the first two of those tests, weaker couplings changed by up to 11% and 6%. All of those were at the Γ point. For five more centres in smaller cells of InGaZnO₄, In₂O₃ and ZnO, three of them at a mean-value point, the higher cutoff and finer grids changed none by over 4%. In narrower gaps the spin reaches further, and the errors are larger: for Se⁺ in Si, in PBEsol, 512 sites on a mesh changed the nearest Si's coupling by about 20%, and a weaker one by over a factor of two. Each PAW file was tested on a few small radicals or free ions, against all-electron X2C in PySCF in the same functional, with the coupling's operator by our own code. Each isotope below has VASP's error in a for the worst test with s-like spin, and for the worst with pure p or d spin, whose a comes from polarisation alone, where there was such a test. Those errors are percentages of the all-electron HSE06 value, and a positive one lies on the side away from zero. With p or d spin, much of r²SCAN's and PBEsol's difference from HSE06 in a is this error in the core's treatment, so b and the atoms' spins compare the functionals more fairly. The field gradients weren't tested in that way. Quadrupole couplings of B, Zn, Ga, Ge and In may be somewhat off. Searching 61 defects again, with three times the random moves, found a lower state at 7 of their 183 stable charges (4%).", "definitions": "Couplings are for H = S·A·I, with the state's whole spin S, and include the sign of the isotope's magnetic moment. The isotropic part a is the contact term. The axial part b is half of the dipolar principal value of largest size, so an axial tensor has a + 2b along its axis and a − b across it. At g = 2, 28.0 MHz splits a line by 1 mT. Vzz is the electric field gradient's principal value of largest size, and η is |Vxx − Vyy|/|Vzz|. In the methods other than HSE06, b and Vzz are from the principal values whose axes lie nearest to HSE06's. An atom's spin is the net spin, in electrons, of all the space that is nearer to it than to any other atom, so a vacancy's is shared among its neighbours. The parts by angular momentum are those within its PAW sphere, which misses much of a diffuse orbital and can take in some of a neighbour's. Places are in Å from the defect's middle. They and the axes are in the Cartesian frame of the primitive cell below. A small v is a vacancy.", "structure_in_HSE06": {"in_words": "One Mg lies 0.87 Å from a 4-fold site of Si, with 3 O at 1.83 to 1.89 Å and 1 S at 2.53 Å. One S lies 0.54 Å from a 2-fold site of O, with 1 Si at 2.08 Å, 1 Mg at 2.53 Å and 1 O at 2.67 Å. Those two atoms are 2.53 Å apart.", "atoms_as_element_x_y_z_spin": ["Mg -0.97 0.20 -0.80 0.00", "S 0.97 -0.20 0.80 0.78", "O -1.67 1.46 0.32 0.00", "O -1.68 -1.48 -1.03 0.00", "O 0.64 0.52 -1.75 0.12", "Si 1.30 -2.15 1.44 0.02"]}, "spin_on_all_atoms_by_element": {"HSE06": {"Mg": 0.0, "O": 0.2, "S": 0.78, "Si": 0.02}, "DD-PBE0": {"Mg": 0.0, "O": 0.16, "S": 0.82, "Si": 0.02}, "r²SCAN": {"Mg": 0.0, "O": 0.24, "S": 0.74, "Si": 0.02}, "PBEsol": {"Mg": 0.0, "O": 0.29, "S": 0.69, "Si": 0.03}}, "isotopes": {"³³S": {"I": "3/2", "γ/2π_MHz/T": 3.272, "Q_barn": -0.0678, "natural_abundance_percent": 0.76, "tests_on_radicals": {"with s-like spin": {"all_electron_a_in_HSE06_MHz": 230, "VASP's_error_percent": {"HSE06": 1, "r²SCAN": -3, "PBEsol": 3}}, "with pure p spin": {"all_electron_a_in_HSE06_MHz": 34.3, "VASP's_error_percent": {"HSE06": -1, "r²SCAN": -18, "PBEsol": 18}}, "VASP's_error_in_b_in_HSE06_percent": 0}}, "²⁵Mg": {"I": "5/2", "γ/2π_MHz/T": -2.608, "Q_barn": 0.199, "natural_abundance_percent": 10.0, "tests_on_radicals": {"with s-like spin": {"all_electron_a_in_HSE06_MHz": -177, "VASP's_error_percent": {"HSE06": 0, "r²SCAN": -6, "PBEsol": 0}}, "VASP's_error_in_b_in_HSE06_percent": 1}}, "¹⁷O": {"I": "5/2", "γ/2π_MHz/T": -5.774, "Q_barn": -0.0256, "natural_abundance_percent": 0.038, "tests_on_radicals": {"with s-like spin": {"all_electron_a_in_HSE06_MHz": -275, "VASP's_error_percent": {"HSE06": 3, "r²SCAN": 15, "PBEsol": 6}}, "with pure p spin": {"all_electron_a_in_HSE06_MHz": -58.8, "VASP's_error_percent": {"HSE06": 5, "r²SCAN": 69, "PBEsol": 19}}, "VASP's_error_in_b_in_HSE06_percent": 2}}, "²⁹Si": {"I": "1/2", "γ/2π_MHz/T": -8.465, "natural_abundance_percent": 4.6832, "tests_on_radicals": {"with s-like spin": {"all_electron_a_in_HSE06_MHz": -416, "VASP's_error_percent": {"HSE06": 1, "r²SCAN": -5, "PBEsol": 2}}, "with pure p spin": {"all_electron_a_in_HSE06_MHz": -145, "VASP's_error_percent": {"HSE06": 3, "r²SCAN": -15, "PBEsol": 8}}, "VASP's_error_in_b_in_HSE06_percent": -1}}}, "about_the_shells": "No symmetry was imposed on the runs. The approximate point group has those of the crystal's operations that keep the nearby atoms within 0.07 Å (0.2 Å in a flexible network, if its bonds match), and the main spins and their couplings within 15%, in HSE06 or on a mesh if one was run. Spins and tensors are averaged over it, since the supercell and its k-point often have less symmetry than the defect. Where they split like nuclei by more than that, the group found is too low. A shell is the nuclei of one element that lie about as far from the defect's middle and whose principal values match within about 5% of the largest, by symmetry or by chance. Its values are their mean, and its place, neighbours and axis are those of one of them. Only the defect's own atoms, those with the most spin and the most strongly coupled are given, and none that lies nearly as close to the defect's image in the next cell. The values are for one frozen structure, whose spin can be gathered on fewer atoms than ESR finds. A real centre that hops or tunnels between like distortions shows their average, and one on another of the host's sites may differ.", "approximate_point_group": "C1", "shells": [{"nucleus": "³³S", "count": 1, "role": "the defect's own and the one with the most spin in HSE06", "place_Å": "0.97 -0.20 0.80", "neighbours": "1 Si at 2.08 Å and 1 Mg at 2.53 Å", "spin_on_each_atom": {"HSE06": 0.778, "DD-PBE0": 0.819, "r²SCAN": 0.741, "PBEsol": 0.688}, "spin_in_its_sphere_in_HSE06": {"s": 0.017, "p": 0.473, "d": 0.003}, "isotropic_a_MHz": {"HSE06": 25.9, "DD-PBE0": 30.4, "r²SCAN": 54.5, "PBEsol": 25.9}, "axial_b_MHz": {"HSE06": 76.8, "DD-PBE0": 80.2, "r²SCAN": 72.7, "PBEsol": 68.1}, "principal_values_in_HSE06_MHz": [179, -51.0, -50.7], "axis_of_b_in_HSE06": "-0.33 0.14 0.93", "quadrupole_coupling_eQVzz/h_MHz": {"HSE06": -37.9, "DD-PBE0": -40.1, "r²SCAN": -35.3, "PBEsol": -32.8}, "η_in_HSE06": 0.95}, {"nucleus": "²⁵Mg", "count": 1, "role": "the defect's own", "place_Å": "-0.97 0.20 -0.80", "from_the_nearest_atom_with_the_most_spin_Å": 2.53, "neighbours": "3 O at 1.83 to 1.89 Å and 1 S at 2.53 Å", "spin_on_each_atom": {"HSE06": -0.003, "DD-PBE0": -0.003, "r²SCAN": -0.003, "PBEsol": -0.002}, "spin_in_its_sphere_in_HSE06": {"s": -0.001, "p": -0.001}, "isotropic_a_MHz": {"HSE06": 1.28, "DD-PBE0": 1.23, "r²SCAN": 1.38, "PBEsol": 1.4}, "axial_b_MHz": {"HSE06": -0.11, "DD-PBE0": -0.12, "r²SCAN": -0.09, "PBEsol": -0.11}, "principal_values_in_HSE06_MHz": [1.44, 1.35, 1.05], "axis_of_b_in_HSE06": "0.90 -0.19 0.39", "quadrupole_coupling_eQVzz/h_MHz": {"HSE06": 27.1, "DD-PBE0": 27.4, "r²SCAN": 27.1, "PBEsol": 25.4}, "η_in_HSE06": 0.42}, {"nucleus": "¹⁷O", "count": 1, "place_Å": "0.64 0.52 -1.75", "from_the_nearest_atom_with_the_most_spin_Å": 2.67, "neighbours": "1 Si at 1.57 Å and 1 Mg at 1.89 Å", "spin_on_each_atom": {"HSE06": 0.115, "DD-PBE0": 0.087, "r²SCAN": 0.142, "PBEsol": 0.164}, "spin_in_its_sphere_in_HSE06": {"s": 0.007, "p": 0.097}, "isotropic_a_MHz": {"HSE06": -48.5, "DD-PBE0": -48.9, "r²SCAN": -57.0, "PBEsol": -43.6}, "core's_part_of_a_in_HSE06_MHz": 15.3, "axial_b_MHz": {"HSE06": -18.9, "DD-PBE0": -14.6, "r²SCAN": -23.1, "PBEsol": -25.1}, "principal_values_in_HSE06_MHz": [-86.4, -29.7, -29.5], "axis_of_b_in_HSE06": "0.37 -0.27 0.89", "quadrupole_coupling_eQVzz/h_MHz": {"HSE06": -2.36, "DD-PBE0": -2.51, "r²SCAN": -2.19, "PBEsol": -2.23}, "η_in_HSE06": 0.77}, {"nucleus": "²⁹Si", "count": 1, "place_Å": "1.30 -2.15 1.44", "from_the_nearest_atom_with_the_most_spin_Å": 2.08, "neighbours": "3 O at 1.61 Å and 1 S at 2.08 Å", "spin_on_each_atom": {"HSE06": 0.02, "DD-PBE0": 0.02, "r²SCAN": 0.016, "PBEsol": 0.021}, "spin_in_its_sphere_in_HSE06": {"s": -0.003, "p": -0.003, "d": 0.004}, "isotropic_a_MHz": {"HSE06": 25.9, "DD-PBE0": 27.9, "r²SCAN": 27.8, "PBEsol": 21.9}, "axial_b_MHz": {"HSE06": -1.37, "DD-PBE0": -1.31, "r²SCAN": -1.44, "PBEsol": -1.39}, "principal_values_in_HSE06_MHz": [27.7, 26.8, 23.1], "axis_of_b_in_HSE06": "-0.27 0.75 0.61"}, {"nucleus": "¹⁷O", "count": 1, "place_Å": "0.67 0.64 3.84", "from_the_nearest_atom_with_the_most_spin_Å": 3.17, "neighbours": "2 Si at 1.61 to 1.62 Å", "spin_on_each_atom": {"HSE06": 0.022, "DD-PBE0": 0.021, "r²SCAN": 0.024, "PBEsol": 0.026}, "spin_in_its_sphere_in_HSE06": {"s": 0.001, "p": 0.011}, "isotropic_a_MHz": {"HSE06": -11.0, "DD-PBE0": -11.3, "r²SCAN": -12.9, "PBEsol": -10.9}, "core's_part_of_a_in_HSE06_MHz": 1.78, "axial_b_MHz": {"HSE06": -2.58, "DD-PBE0": -2.42, "r²SCAN": -2.99, "PBEsol": -2.96}, "principal_values_in_HSE06_MHz": [-16.2, -8.46, -8.43], "axis_of_b_in_HSE06": "0.01 0.46 0.89", "quadrupole_coupling_eQVzz/h_MHz": {"HSE06": -5.52, "DD-PBE0": -5.62, "r²SCAN": -5.28, "PBEsol": -5.22}, "η_in_HSE06": 0.22}, {"nucleus": "¹⁷O", "count": 1, "place_Å": "0.24 -2.55 2.58", "from_the_nearest_atom_with_the_most_spin_Å": 3.04, "neighbours": "2 Si at 1.61 Å", "spin_on_each_atom": {"HSE06": 0.023, "DD-PBE0": 0.021, "r²SCAN": 0.026, "PBEsol": 0.028}, "spin_in_its_sphere_in_HSE06": {"s": 0.001, "p": 0.018}, "isotropic_a_MHz": {"HSE06": -4.23, "DD-PBE0": -4.9, "r²SCAN": -5.29, "PBEsol": -3.08}, "core's_part_of_a_in_HSE06_MHz": 3.08, "axial_b_MHz": {"HSE06": -4.02, "DD-PBE0": -3.68, "r²SCAN": -4.58, "PBEsol": -4.66}, "principal_values_in_HSE06_MHz": [-12.3, -0.26, -0.17], "axis_of_b_in_HSE06": "0.09 0.96 -0.26", "quadrupole_coupling_eQVzz/h_MHz": {"HSE06": -5.35, "DD-PBE0": -5.45, "r²SCAN": -5.08, "PBEsol": -5.04}, "η_in_HSE06": 0.23}, {"nucleus": "¹⁷O", "count": 1, "place_Å": "1.24 -3.21 0.23", "from_the_nearest_atom_with_the_most_spin_Å": 3.08, "neighbours": "2 Si at 1.61 Å", "spin_on_each_atom": {"HSE06": 0.01, "DD-PBE0": 0.009, "r²SCAN": 0.011, "PBEsol": 0.013}, "spin_in_its_sphere_in_HSE06": {"p": 0.007}, "isotropic_a_MHz": {"HSE06": -2.44, "DD-PBE0": -2.76, "r²SCAN": -2.82, "PBEsol": -1.92}, "core's_part_of_a_in_HSE06_MHz": 1.17, "axial_b_MHz": {"HSE06": -1.69, "DD-PBE0": -1.55, "r²SCAN": -2.0, "PBEsol": -2.02}, "principal_values_in_HSE06_MHz": [-5.81, -0.82, -0.69], "axis_of_b_in_HSE06": "0.14 0.92 -0.36", "quadrupole_coupling_eQVzz/h_MHz": {"HSE06": -5.12, "DD-PBE0": -5.23, "r²SCAN": -4.86, "PBEsol": -4.81}, "η_in_HSE06": 0.17}, {"nucleus": "¹⁷O", "count": 1, "place_Å": "3.78 -1.17 -0.95", "from_the_nearest_atom_with_the_most_spin_Å": 3.45, "neighbours": "2 Si at 1.61 Å", "spin_on_each_atom": {"HSE06": 0.006, "DD-PBE0": 0.006, "r²SCAN": 0.006, "PBEsol": 0.007}, "spin_in_its_sphere_in_HSE06": {"p": 0.002}, "isotropic_a_MHz": {"HSE06": -2.26, "DD-PBE0": -2.39, "r²SCAN": -2.65, "PBEsol": -2.08}, "core's_part_of_a_in_HSE06_MHz": 0.39, "axial_b_MHz": {"HSE06": -0.74, "DD-PBE0": -0.73, "r²SCAN": -0.81, "PBEsol": -0.77}, "principal_values_in_HSE06_MHz": [-3.74, -1.54, -1.51], "axis_of_b_in_HSE06": "0.89 -0.17 -0.43", "quadrupole_coupling_eQVzz/h_MHz": {"HSE06": -5.45, "DD-PBE0": -5.53, "r²SCAN": -5.2, "PBEsol": -5.17}, "η_in_HSE06": 0.24}], "agreement_between_methods": {"about": "Each is against HSE06. The overlap is 1 − Σ|s − s′|/Σ(|s| + |s′|) over all atoms, and is 1 where their spins are the same. The counts and the mean are over the shells above that have a principal value of 5 MHz or more in HSE06, and the mean is of the changes' sizes, in the principal value whose axis lies nearest to that of HSE06's largest.", "DD-PBE0": {"overlap_of_the_atoms'_spins": 0.96, "shells_with_the_same_sign_of_a": "6 of 6", "same_strongest_shell": true, "mean_change_in_the_largest_principal_value_percent": 4}, "r²SCAN": {"overlap_of_the_atoms'_spins": 0.96, "shells_with_the_same_sign_of_a": "6 of 6", "same_strongest_shell": true, "mean_change_in_the_largest_principal_value_percent": 15}, "PBEsol": {"overlap_of_the_atoms'_spins": 0.91, "shells_with_the_same_sign_of_a": "6 of 6", "same_strongest_shell": true, "mean_change_in_the_largest_principal_value_percent": 7}}, "host_crystal": {"space_group": "P3_221", "primitive_cell_Å": ["4.9192 0.0000 0.0000", "-2.4596 4.2602 0.0000", "0.0000 0.0000 5.4160"], "supercell_matrix": [[-2, 1, 0], [-2, -3, 0], [2, 1, 2]], "nearest_image_Å": 13}, "run_times": ["a rough start in PBEsol or PBEsol+U, an HSE06 relaxation, and the couplings in HSE06 and then in the three other methods, in VASP (144 atoms): 3,667 s on 16 vCPUs (Intel Xeon)."]}